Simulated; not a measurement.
{"formula": "CuTe", "space_group": "Pmmn", "property": "relaxed structure and ground state", "method": {"name": "r²SCAN", "program": "VASP 6.6.1", "in_general": "The crystal is relaxed with density functional theory in VASP, a plane-wave PAW code, using r²SCAN, a meta-GGA functional, with spin. DFT starts from a learned potential's guess (PET-MAD or PET-OMat) where that lies near the starting structure, and from the starting structure too where the guess goes far. A few collinear magnetic orders are tried wherever a moment survives, and the relaxation keeps the starting symmetry unless such an order lowers it. All this is at 0 K, for perfectly ordered crystals, without zero-point energy, spin–orbit coupling, a Hubbard U or long-range dispersion forces. VASP gives the energies, forces and stresses, and our own optimiser moves the atoms and the cell, with the stress corrected for the finite cutoff."}, "values": {"volume_Å3_per_atom": 24.04, "density_g_per_cm3": 6.6, "formation_energy_eV_per_atom": -0.084, "cohesive_energy_eV_per_atom": 3.16, "band_gap_eV": 0.0, "magnetic_order": "none"}, "structure": {"origin_choice": 2, "cell": {"a": 3.274, "b": 3.984, "c": 7.372}, "sites": [["Cu", "2a", 0.25, 0.25, 0.0324], ["Te", "2b", 0.25, 0.75, 0.2572]], "relaxed_in": "r²SCAN", "starting_structure": "a measured one from the Crystallography Open Database", "before_relaxation": {"space_group": "Pmmn", "origin_choice": 2, "cell": {"a": 3.155, "b": 4.092, "c": 6.956}, "sites": [["Cu", "2a", 0.25, 0.25, 0.0473], ["Te", "2b", 0.25, 0.75, 0.2787]]}}, "measured": ["Measured at an unlisted temperature: a = 3.155 Å, b = 4.092 Å and c = 6.956 Å (Pertlik, Mineralogy and Petrology 71, 149, 2001; COD 1526237). The relaxed volume is 7.1% larger. In the measured cell, the relaxed fractional coordinates put every atom within 0.15 Å of its measured place."], "notes_on_the_results": {"notes": ["Relaxed CuTe: space group Pmmn, 4 atoms in the primitive cell, 24.04 Å³ per atom, 6.60 g/cm³", "Neighbours: Cu has 4 Te (2 at 2.59 and 2 at 2.69 Å) and 4 Cu at 2.62 Å. Te has 4 Cu (2 at 2.59 and 2 at 2.69 Å).", "The strongest bonds, judged by their lengths, form layers, and the shortest contact between those is Te–Te at 4.41 Å.", "Formation energy: −0.084 eV per atom, from fcc Cu (space group Fm-3m) and trigonal Te (space group P3_121).", "Magnetism: no moments. No lower state came from starting with parallel spins.", "Band gap (r²SCAN): none, so it is a metal. The density of states at the Fermi level, averaged over about 0.1 eV, is 0.35 per eV per atom."]}, "run_times": {"this_calculation": ["VASP, r²SCAN single point, 3 runs (4 atoms, light settings): from 45 s (48 k-points, spin-polarised) to 2.2 min (252 k-points, spin-polarised) on 4 vCPUs, summing to 3.8 min.", "The learned potential PET-OMat, finite-difference Hessian to precondition DFT's relaxation, 2 runs (4 atoms): 7 to 10 s each on 4 vCPUs (AMD EPYC).", "VASP, r²SCAN relaxation (4 atoms, 210 k-points, 7 steps): 6.2 min on 4 vCPUs (AMD EPYC).", "VASP, r²SCAN relaxation (4 atoms, 1,144 k-points, 12 steps): 9.0 min on 16 vCPUs (Intel Xeon).", "VASP, r²SCAN single point with band energies (4 atoms, 448 k-points, bands at 225 k-points): 72 s on 16 vCPUs (AMD EPYC).", "Together these used 3.4 vCPU-hours."]}}